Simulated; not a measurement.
{"formula": "Ba2BiSbO6", "space_group": "R-3", "property": "doping limits", "method": {"name": "r²SCAN supercells of the charged native defects, at one k-point, corrected for their size, and set against HSE06's band edges", "program": "VASP 6.6.1, with our DFT code for the band edges and the permittivity, and pydefect 0.10.1 for the correction", "known_error": "Where two crystals' limits differed by 0.75 eV or more, the one with the lower value had reached the higher measured carrier density in 26 of 26 p-type pairs, mostly against three oxides, and 36 of 47 n-type ones, and in wide gaps the limits can be too hopeful by 0.7 eV or more."}, "notes": ["The limits are from vacancies of Ba, Bi, Sb and O; interstitial Ba, Bi, Sb and O; the antisites O on Ba, O on Bi, O on Sb, Ba on O, Bi on O, Bi on Ba, Sb on O, Sb on Ba, Sb on Bi, Ba on Bi and Bi on Sb. Net charges are in brackets, with any spin. With its electrons paired, each is taken at its usual charges, or, if it has none, at growing charges of both signs, up to one that is too great for it, and beyond 4 only as far as its ions' full charges lead. Unpaired electrons are tried where one of those states has a level for them. A listed state needn't be the defect's stable one anywhere in the gap, and at a high charge may include carriers that the host traps beside it. The supercell has 60 atoms, and its images lie 10.4 Å apart. There, at one mean-value k-point, away from Γ, VASP relaxed 102 defect structures with PBEsol, and then, with r²SCAN, each defect's best at each charge that it held. A relaxation stops, often at its first step in the second functional, once it is predicted to gain under 4 meV more in the first or 8 meV in the second, and that gain is counted. One that runs out of steps may have up to 50 meV left. The size correction (after Kumagai and Oba) uses a static permittivity of 29 to 35 by axis.", "A limit is the Fermi level at which the first of these native defects costs nothing, and says nothing of whether a dopant dissolves or is shallow.", "The remaining notes are on the crystal's structure and ground state.", "With spin–orbit coupling a gap in r²SCAN is usually too narrow, so it needn't be nearer the real one than the gap without."], "caution": "Some of these results are doubtful; see the notes after them.", "structure": {"cell": {"a": 6.08, "c": 14.73}, "sites": [["Ba", "6c", 0, 0, 0.251], ["Bi", "3a", 0, 0, 0], ["Sb", "3b", 0, 0, 0.5], ["O", "18f", 0.027, 0.4679, 0.2448]], "relaxed_in": "r²SCAN", "starting_structure": "a measured one from the Crystallography Open Database"}, "values": {"host_band_gap_eV": 2.87, "p_type_limit_above_valence_band_eV": 0.17, "n_type_limit_below_conduction_band_eV": 0.9, "growth_for_these_limits": "the best for each doping"}, "ground_state": {"method": "r²SCAN", "program": "our DFT code", "energy_above_hull_meV_per_atom": 0, "magnetic_order": "none"}, "notes_on_the_results": {"notes": ["Aligned by the mean electrostatic potential, HSE06's valence-band top lies 0.41 eV below r²SCAN's, and its conduction-band bottom 0.14 eV above r²SCAN's, whose gap is 2.31 eV with the supercell's settings. These values leave out spin–orbit coupling, which narrows the ground state's gap by 0.27 eV. The chemical potentials are bounded by the crystal's competing phases, calculated in our DFT code with r²SCAN at 0 K, and by O₂ at 1000 K and 1 bar, with free energies from CODATA and the NIST-JANAF tables. Any lower form of its own formula is ignored.", "p-type limit: 0.17 eV, counted from the valence-band top into the gap. With the Fermi level there, Sb on Bi (2+) costs nothing. This is in the growth that favours p-type doping most, with chemical potentials, counted from the elements at 0 K, of −4.68 eV for Ba, −1.99 eV for Bi, −4.41 eV for Sb and −1.10 eV for O, in equilibrium with O₂ gas at 1000 K and 1 bar, solid Ba₃Bi₂O₇ (structure by analogy) and solid BaBiO₃ from the Materials Project.", "In that growth, with the Fermi level at the valence-band top, the formation energies, in the order in which the donors would pin it, are −0.35 eV for Sb on Bi (2+), −0.18 eV for the O vacancy (2+), 5.36 eV for Bi on O (5+), 5.74 eV for Sb on O (5+), 1.17 eV for Bi on Ba (+), 4.20 eV for interstitial Bi (3+), 5.62 eV for Bi on O (4+, spin 1/2), 1.44 eV for the O vacancy (+, spin 1/2), 4.45 eV for O on Sb (3+, spin 1), 1.56 eV for Sb on Bi (+, spin 1/2), 7.42 eV for Sb on O (4+, spin 1/2), 6.03 eV for interstitial Sb (3+), 6.39 eV for Bi on O (3+), 5.18 eV for interstitial Ba (2+), 5.20 eV for O on Sb (2+, spin 3/2), 8.60 eV for Sb on O (3+), 5.77 eV for interstitial Bi (2+, spin 1/2), 3.80 eV for Sb on Ba (+), 7.97 eV for Bi on O (2+, spin 1/2), 9.88 eV for Sb on O (2+, spin 1/2), 5.48 eV for O on Sb (+, spin 1), 9.17 eV for Bi on O (+) and 10.89 eV for Sb on O (+). For Ba on O (2+) and Ba on O (4+) there is only a rough estimate from PBEsol, by which each would pin the Fermi level later. Sb on Bi (2+) has 6 O at 2.04 Å, where Bi had 6 O at 2.32 Å.", "n-type limit: 0.90 eV, counted from the conduction-band bottom into the gap. With the Fermi level there, the Bi vacancy (3−) costs nothing. This is in the growth that favours n-type doping most, with chemical potentials, counted from the elements at 0 K, of −3.43 eV for Ba, 0.00 eV for Bi, −0.61 eV for Sb and −2.48 eV for O, in equilibrium with elemental Bi, solid Ba₄Sb₂O₉ (structure by analogy) and solid Ba₂Sb₂O₅ from the Materials Project.", "In that growth, with the Fermi level at the conduction-band bottom, the formation energies, in the order in which the acceptors would pin it, are −2.71 eV for the Bi vacancy (3−), −0.49 eV for Ba on Bi (−), −0.87 eV for the Ba vacancy (2−), −1.14 eV for O on Ba (4−), −0.38 eV for Bi on Sb (2−), −0.54 eV for O on Ba (5−, spin 1/2), 0.40 eV for interstitial O (2−), 1.00 eV for O on Bi (3−), 1.01 eV for Bi on Sb (−, spin 1/2), 2.83 eV for O on Ba (2−), 7.79 eV for O on Sb (2−, spin 1/2), 5.63 eV for Sb on O (−), 5.72 eV for Bi on O (−) and 9.80 eV for O on Sb (−). Where a defect costs more at a greater charge, by these energies it never takes that charge with the Fermi level in the gap. For the Sb vacancy (5−), O on Bi (5−), O on Sb (3−), O on Sb (5−), O on Sb (7−), Ba on O (2−), Ba on O (4−), Bi on O (3−) and Sb on O (3−) there is only a rough estimate from PBEsol, by which each would pin the Fermi level later. Around the Bi vacancy (3−), its 6 nearest O (at first 2.32 Å away) move about 0.1 Å outwards.", "HSE06 often falls short in a gap this wide. DD-RSH-CAM, a hybrid whose exact exchange follows the crystal's screening in r²SCAN, puts the band edges 3.5 eV apart, by our DFT code and without spin–orbit coupling. In oxides that is often 0.5 eV or more too wide. With its edges in place of HSE06's, the same defects would give a p-type limit of 0.52 eV and an n-type limit of 1.23 eV. In our tests on four oxides and nitrides, published n-type limits lay within about 0.2 eV of DD-RSH-CAM's, and three p-type ones between the two hybrids'.", "Interstitial Bi (5+), interstitial Bi (4+), interstitial Sb (5+), interstitial Sb (4+), O on Ba (2+), O on Ba (+), O on Bi (+), Bi on Ba (3+), Bi on Ba (2+), Sb on O (7+), Sb on O (6+), Sb on Ba (3+), Sb on Ba (2+) and O on Bi (−) are left out, since each doesn't hold that charge here, and takes electrons from the valence band or from distant atoms. Whether a defect holds a charge was tested only in PBEsol or r²SCAN, so a state that is left out might be held with the Fermi level between r²SCAN's band edge and HSE06's. The p-type limit lies beyond r²SCAN's own band edge, so such a state could pin the Fermi level sooner. A hole or an electron in a wide orbital that is made of a band's own states is taken to move with that band's edge from r²SCAN to HSE06. The formation energies above include that change, which is 0.41 eV for O on Sb (3+, spin 1) and 0.41 eV for O on Sb (2+, spin 3/2).", "The remaining notes are on the crystal's structure and ground state.", "Without spin–orbit coupling, a wide gap in r²SCAN of an oxide of Bi is typically within about 10% of the measured edge of absorption."]}, "run_times": {"this_property": ["Our DFT code, r²SCAN single point (10 atoms, 4×4×4 k-mesh): 6 s on 4 vCPUs (AMD EPYC).", "Our DFT code, HSE06 single point with band energies (10 atoms, 4×4×4 k-mesh, bands at 2 k-points): 34 s on 16 vCPUs (AMD EPYC).", "Our DFT code, r²SCAN single point with band energies (10 atoms, 5×5×5 k-mesh, bands at 4 k-points): 9 s on 4 vCPUs (AMD EPYC).", "Our DFT code, r²SCAN DFPT Γ-point phonons, permittivity and Born charges with their ground state (10 atoms, 4×4×4 k-mesh, further k-points of its own for the field's response): 26 s on 16 vCPUs (AMD EPYC).", "pydefect, finite-size charge corrections, 140 runs: 1 to 3 s each on 4 vCPUs, summing to 4.9 min.", "Our DFT code, r²SCAN DFPT permittivity and Born charges with their ground state (10 atoms, 4×4×4 k-mesh, further k-points of its own for the field's response): 25 s on 16 vCPUs (AMD EPYC).", "Our DFT code, RPA@r²SCAN dielectric matrix at one q-point with its ground state (10 atoms, 4 k-points, 656 empty bands, 150 eV screening cutoff): 10 s on 16 vCPUs (AMD EPYC).", "Our DFT code, DD-RSH-CAM single point (10 atoms, 4×4×4 k-mesh): 32 s on 16 vCPUs (AMD EPYC).", "Our DFT code, DD-RSH-CAM's screened stand-in single point with band energies (10 atoms, 4×4×4 k-mesh, bands at 2 k-points): 50 s on 16 vCPUs (AMD EPYC).", "Its runs, timed or not, include those on the perfect crystal, and any on an element, but not those behind its hull of competing phases."]}}